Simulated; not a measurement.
{"material": "Bi(0001) on Mo-ended MoB₂(0001) (rhombohedral MoB₂ structure)", "family": "metal films on borides", "design": {"metal": "Bi(0001)", "substrate": "MoB2(0001):Mo"}, "interface": "Bi(0001) on Mo-ended MoB₂(0001) (rhombohedral MoB₂ structure)", "metal_structure": "α-arsenic", "model": "A clean film on a clean face, at 0 K. It is strained to a common cell with at least six of its atoms to a layer, and never to a smaller one or a multiple of that, even where the two lattices match, so it usually meets the face at many different sites. The work of adhesion is the work to part them, or twice the metal's surface energy if that is less. The contact angle follows from it by the Young–Dupré equation.", "method": "r²SCAN+rVV10 with PAW at 450 eV, in the DFT code. The learned potential PET-MAD searched for the face's reconstruction and the film's placing, and DFT relaxed the lowest that it found, with the ceramic's lower half held and the film's outer layers rigid. There is no dipole correction. Each material's crystal and surface energy, and an insulator's band edges, were calculated once beforehand, and aren't among this design's timed runs.", "check_against_measurements": {"summary": "The work of adhesion was compared with published wetting, mostly read at second hand (Samsonov 1973, Passerone 2006 and 2007, and others). Nearly all is of liquid drops, whose works were divided by 0.78, the median ratio of the liquids' measured tensions to the calculated surface energies. On 18 pairs, changes were 1.21 J/m² off, against 1.36 for predicting none. All 18 were calculated to wet fully, though 13 were measured at over 90°, perhaps on oxidised faces. Each value is then twice the metal's surface energy, whatever the substrate. With one disputed pair, Cu on TiB₂, the method is no better than predicting no change. The height is unchecked. Those pairs are all on TiB₂, ZrB₂ and HfB₂, so the other borides are unchecked, as are films of Sb, Bi and compounds.", "properties": {"work of adhesion": {"bar": "missed, with an error in a change of 1.21 J/m² where at most 0.45 was allowed, and 55% of signs right where 80% were needed", "least_change_taken_as_resolved": "1.3 J/m²"}}}, "warnings": ["This face's ending names its highest atoms, or an ionic crystal's highest cation, which needn't make up its whole outer plane.", "There is no spin–orbit coupling, which weakens the bonds of metallic bismuth, and lowers the conduction edge of a compound of lead or bismuth."], "caution": "Some of these results are doubtful; see the notes after them.", "work_of_adhesion_J_per_m2": 0.62, "work_to_part_J_per_m2": 1.93, "work_to_part_before_sides_relax_J_per_m2": 2.49, "work_to_part_by_PET_MAD_J_per_m2": 1.31, "given_back_as_sides_relax_J_per_m2": {"film": 0.52, "ceramic": 0.05}, "contact_angle_degrees": 0, "metal_surface_energy_J_per_m2": 0.31, "ceramic_surface_energy_mean_of_both_faces_J_per_m2": 3.67, "first_layer_above_highest_ceramic_atom_angstrom": 2.34, "first_layer_to_nearest_ceramic_atom": {"Bi–B": {"least_angstrom": 3.83, "mean_angstrom": 4.02, "film_atoms": 7, "film_atoms_near_the_least": 6, "near_means_within_angstrom": 0.35}, "Bi–Mo": {"least_angstrom": 2.77, "mean_angstrom": 2.85, "film_atoms": 7, "film_atoms_near_the_least": 7, "near_means_within_angstrom": 0.35}}, "in_the_top_angstrom_of_a_cell_of_the_bare_face": "1 Mo", "area_angstrom2": 125.5, "film_principal_strains": [0.0065, 0.0065], "angle_as_laid_between_film_shortest_in_plane_bond_and_face_shortest_repeat_degrees": 19.1, "k_mesh": [3, 3, 1], "crystals": ["MoB₂ is indexed in R-3m, with a = 3.010 Å, c = 20.848 Å, as DFT relaxed it. It started from the Materials Project's entry mp-2331, which PET-MAD relaxed first.", "Bi is indexed in R-3m, with a = 4.521 Å, c = 12.034 Å, as DFT relaxed it. It started from the Crystallography Open Database's entry 9009658, which PET-MAD relaxed first."], "structure_relaxed_by_PET_MAD": {"cell_angstrom": [[12.038, 0.0, 0.0], [-6.019, 10.426, 0.0], [0.0, 0.0, 35.471]], "elements": ["B", "B", "B", "B", "B", "B", "B", "B", "B", "B", "B", "B", "B", "B", "B", "B", "B", "B", "B", "B", "B", "B", "B", "B", "B", "B", "B", "B", "B", "B", "B", "B", "Mo", "Mo", "Mo", "Mo", "Mo", "Mo", "Mo", "Mo", "Mo", "Mo", "Mo", "Mo", "Mo", "Mo", "Mo", "Mo", "B", "B", "B", "B", "B", "B", "B", "B", "B", "B", "B", "B", "B", "B", "B", "B", "B", "B", "B", "B", "B", "B", "B", "B", "B", "B", "B", "B", "B", "B", "B", "B", "Mo", "Mo", "Mo", "Mo", "Mo", "Mo", "Mo", "Mo", "Mo", "Mo", "Mo", "Mo", "Mo", "Mo", "Mo", "Mo", "B", "B", "B", "B", "B", "B", "B", "B", "B", "B", "B", "B", "B", "B", "B", "B", "B", "B", "B", "B", "B", "B", "B", "B", "B", "B", "B", "B", "B", "B", "B", "B", "Mo", "Mo", "Mo", "Mo", "Mo", "Mo", "Mo", "Mo", "Mo", "Mo", "Mo", "Mo", "Mo", "Mo", "Mo", "Mo", "B", "B", "B", "B", "B", "B", "B", "B", "B", "B", "B", "B", "B", "B", "B", "B", "B", "B", "B", "B", "B", "B", "B", "B", "B", "B", "B", "B", "B", "B", "B", "B", "Mo", "Mo", "Mo", "Mo", "Mo", "Mo", "Mo", "Mo", "Mo", "Mo", "Mo", "Mo", "Mo", "Mo", "Mo", "Mo", "Bi", "Bi", "Bi", "Bi", "Bi", "Bi", "Bi", "Bi", "Bi", "Bi", "Bi", "Bi", "Bi", "Bi", "Bi", "Bi", "Bi", "Bi", "Bi", "Bi", "Bi", "Bi", "Bi", "Bi", "Bi", "Bi", "Bi", "Bi", "Bi", "Bi", "Bi", "Bi", "Bi", "Bi", "Bi", "Bi", "Bi", "Bi", "Bi", "Bi", "Bi", "Bi"], "positions_angstrom": [[1.506, 0.872, 5.5], [0.001, 3.478, 5.5], [-1.504, 6.084, 5.5], [-3.009, 8.691, 5.5], [4.515, 0.872, 5.5], [3.01, 3.478, 5.5], [1.506, 6.084, 5.5], [0.001, 8.691, 5.5], [7.525, 0.872, 5.5], [6.02, 3.478, 5.5], [4.515, 6.084, 5.5], [3.01, 8.691, 5.5], [10.534, 0.872, 5.5], [9.03, 3.478, 5.5], [7.525, 6.084, 5.5], [6.02, 8.691, 5.5], [0.001, 0.003, 5.51], [-1.504, 2.61, 5.51], [-3.009, 5.216, 5.51], [-4.514, 7.822, 5.51], [3.01, 0.003, 5.51], [1.506, 2.61, 5.51], [0.001, 5.216, 5.51], [-1.504, 7.822, 5.51], [6.02, 0.003, 5.51], [4.515, 2.61, 5.51], [3.01, 5.216, 5.51], [1.506, 7.822, 5.51], [9.03, 0.003, 5.51], [7.525, 2.61, 5.51], [6.02, 5.216, 5.51], [4.515, 7.822, 5.51], [0.0, 1.74, 7.093], [-1.504, 4.346, 7.093], [-3.009, 6.953, 7.093], [-4.514, 9.559, 7.093], [3.01, 1.74, 7.093], [1.505, 4.346, 7.093], [0.0, 6.953, 7.093], [-1.504, 9.559, 7.093], [6.02, 1.74, 7.093], [4.515, 4.346, 7.093], [3.01, 6.953, 7.093], [1.505, 9.559, 7.093], [9.029, 1.74, 7.093], [7.524, 4.346, 7.093], [6.02, 6.953, 7.093], [4.515, 9.559, 7.093], [0.0, 0.001, 8.689], [-1.505, 2.608, 8.689], [-3.01, 5.214, 8.689], [-4.514, 7.82, 8.689], [3.01, 0.001, 8.689], [1.505, 2.608, 8.689], [-0.0, 5.214, 8.689], [-1.505, 7.82, 8.689], [6.019, 0.001, 8.689], [4.514, 2.608, 8.689], [3.01, 5.214, 8.689], [1.505, 7.82, 8.689], [9.029, 0.001, 8.689], [7.524, 2.608, 8.689], [6.019, 5.214, 8.689], [4.514, 7.82, 8.689], [0.001, 1.739, 9.286], [-1.504, 4.345, 9.286], [-3.008, 6.952, 9.286], [-4.513, 9.558, 9.286], [3.011, 1.739, 9.286], [1.506, 4.345, 9.286], [0.001, 6.952, 9.286], [-1.504, 9.558, 9.286], [6.02, 1.739, 9.286], [4.516, 4.345, 9.286], [3.011, 6.952, 9.286], [1.506, 9.558, 9.286], [9.03, 1.739, 9.286], [7.525, 4.345, 9.286], [6.02, 6.952, 9.286], [4.516, 9.558, 9.286], [0.0, 0.0, 10.894], [-1.505, 2.606, 10.894], [-3.01, 5.213, 10.894], [-4.514, 7.819, 10.894], [3.01, 0.0, 10.894], [1.505, 2.606, 10.894], [0.0, 5.213, 10.894], [-1.505, 7.819, 10.894], [6.019, 0.0, 10.894], [4.514, 2.606, 10.894], [3.01, 5.213, 10.894], [1.505, 7.819, 10.894], [9.029, 0.0, 10.894], [7.524, 2.606, 10.894], [6.019, 5.213, 10.894], [4.514, 7.819, 10.894], [-0.001, 1.736, 12.448], [-1.505, 4.341, 12.447], [-3.009, 6.948, 12.444], [-4.516, 9.555, 12.444], [3.008, 1.737, 12.446], [1.505, 4.341, 12.446], [0.001, 6.949, 12.446], [-1.504, 9.556, 12.444], [6.021, 1.736, 12.447], [4.515, 4.343, 12.446], [3.009, 6.949, 12.446], [1.506, 9.556, 12.447], [9.029, 1.736, 12.449], [7.524, 4.341, 12.447], [6.019, 6.948, 12.446], [4.514, 9.556, 12.448], [1.504, 0.87, 12.493], [-0.0, 3.472, 12.493], [-1.504, 6.08, 12.488], [-3.009, 8.687, 12.489], [4.515, 0.868, 12.488], [3.008, 3.474, 12.492], [1.506, 6.082, 12.492], [0.002, 8.687, 12.493], [7.525, 0.868, 12.494], [6.021, 3.475, 12.493], [4.515, 6.079, 12.492], [3.008, 8.688, 12.493], [10.533, 0.868, 12.495], [9.029, 3.473, 12.494], [7.523, 6.079, 12.492], [6.019, 8.687, 12.489], [0.003, 0.001, 14.041], [-1.505, 2.602, 14.049], [-3.012, 5.212, 14.037], [-4.512, 7.816, 14.034], [3.007, -0.002, 14.034], [1.502, 2.606, 14.052], [0.003, 5.209, 14.03], [-1.503, 7.821, 14.034], [6.021, -0.004, 14.038], [4.516, 2.608, 14.029], [3.01, 5.211, 14.039], [1.507, 7.82, 14.052], [9.027, 0.001, 14.048], [7.527, 2.606, 14.048], [6.02, 5.21, 14.052], [4.512, 7.818, 14.03], [1.499, 0.872, 15.652], [-0.003, 3.463, 15.642], [-1.51, 6.09, 15.601], [-3.013, 8.687, 15.633], [4.505, 0.862, 15.601], [3.001, 3.475, 15.63], [1.505, 6.084, 15.632], [0.001, 8.686, 15.651], [7.522, 0.867, 15.643], [6.024, 3.48, 15.642], [4.512, 6.076, 15.631], [2.996, 8.692, 15.642], [10.532, 0.87, 15.644], [9.023, 3.473, 15.642], [7.517, 6.078, 15.65], [6.026, 8.685, 15.604], [0.013, -0.007, 16.279], [-1.513, 2.591, 16.294], [-3.017, 5.225, 16.27], [-4.51, 7.811, 16.272], [2.999, -0.005, 16.271], [1.499, 2.606, 16.309], [-0.002, 5.205, 16.248], [-1.506, 7.824, 16.273], [6.008, -0.013, 16.274], [4.517, 2.605, 16.246], [3.006, 5.208, 16.276], [1.506, 7.818, 16.311], [9.018, 0.009, 16.291], [7.533, 2.605, 16.294], [6.016, 5.205, 16.309], [4.507, 7.819, 16.247], [1.527, 0.852, 17.798], [-0.065, 3.522, 17.789], [-1.483, 6.069, 17.725], [-3.009, 8.687, 17.767], [4.506, 0.889, 17.725], [3.06, 3.461, 17.764], [1.473, 6.038, 17.767], [-0.03, 8.682, 17.796], [7.458, 0.874, 17.78], [6.002, 3.397, 17.789], [4.494, 6.125, 17.765], [3.089, 8.721, 17.789], [10.554, 0.8, 17.782], [9.068, 3.532, 17.778], [7.532, 6.103, 17.795], [6.001, 8.66, 17.729], [-1.244, 10.614, 20.37], [1.578, 3.22, 20.215], [1.941, 7.511, 20.194], [9.062, 1.79, 20.165], [5.535, 5.021, 20.207], [6.534, 9.324, 20.354], [-2.221, 6.306, 20.366], [-0.424, 8.259, 22.051], [-3.86, 11.212, 22.022], [3.041, 5.268, 22.16], [3.71, 9.606, 21.674], [6.462, 2.456, 21.704], [7.338, 6.758, 22.009], [-1.1, 3.7, 21.72], [-2.985, 8.747, 24.347], [-0.405, 1.3, 24.347], [0.455, 5.768, 24.347], [1.315, 10.236, 24.347], [3.894, 2.79, 24.347], [4.754, 7.258, 24.347], [8.194, 4.279, 24.347], [-1.265, 10.733, 25.96], [1.315, 3.286, 25.96], [2.175, 7.754, 25.96], [9.054, 1.797, 25.96], [5.614, 4.775, 25.96], [6.474, 9.244, 25.96], [-2.125, 6.265, 25.96], [-0.405, 8.251, 28.358], [-3.844, 11.229, 28.358], [3.035, 5.272, 28.358], [3.894, 9.74, 28.358], [6.474, 2.293, 28.358], [7.334, 6.761, 28.358], [-1.265, 3.782, 28.358], [-2.985, 8.747, 29.971], [-0.405, 1.3, 29.971], [0.455, 5.768, 29.971], [1.315, 10.236, 29.971], [3.894, 2.79, 29.971], [4.754, 7.258, 29.971], [8.194, 4.279, 29.971]]}, "structure_relaxed_by_DFT": {"cell_angstrom": [[12.038, 0.0, 0.0], [-6.019, 10.426, 0.0], [0.0, 0.0, 35.471]], "elements": ["B", "B", "B", "B", "B", "B", "B", "B", "B", "B", "B", "B", "B", "B", "B", "B", "B", "B", "B", "B", "B", "B", "B", "B", "B", "B", "B", "B", "B", "B", "B", "B", "Mo", "Mo", "Mo", "Mo", "Mo", "Mo", "Mo", "Mo", "Mo", "Mo", "Mo", "Mo", "Mo", "Mo", "Mo", "Mo", "B", "B", "B", "B", "B", "B", "B", "B", "B", "B", "B", "B", "B", "B", "B", "B", "B", "B", "B", "B", "B", "B", "B", "B", "B", "B", "B", "B", "B", "B", "B", "B", "Mo", "Mo", "Mo", "Mo", "Mo", "Mo", "Mo", "Mo", "Mo", "Mo", "Mo", "Mo", "Mo", "Mo", "Mo", "Mo", "B", "B", "B", "B", "B", "B", "B", "B", "B", "B", "B", "B", "B", "B", "B", "B", "B", "B", "B", "B", "B", "B", "B", "B", "B", "B", "B", "B", "B", "B", "B", "B", "Mo", "Mo", "Mo", "Mo", "Mo", "Mo", "Mo", "Mo", "Mo", "Mo", "Mo", "Mo", "Mo", "Mo", "Mo", "Mo", "B", "B", "B", "B", "B", "B", "B", "B", "B", "B", "B", "B", "B", "B", "B", "B", "B", "B", "B", "B", "B", "B", "B", "B", "B", "B", "B", "B", "B", "B", "B", "B", "Mo", "Mo", "Mo", "Mo", "Mo", "Mo", "Mo", "Mo", "Mo", "Mo", "Mo", "Mo", "Mo", "Mo", "Mo", "Mo", "Bi", "Bi", "Bi", "Bi", "Bi", "Bi", "Bi", "Bi", "Bi", "Bi", "Bi", "Bi", "Bi", "Bi", "Bi", "Bi", "Bi", "Bi", "Bi", "Bi", "Bi", "Bi", "Bi", "Bi", "Bi", "Bi", "Bi", "Bi", "Bi", "Bi", "Bi", "Bi", "Bi", "Bi", "Bi", "Bi", "Bi", "Bi", "Bi", "Bi", "Bi", "Bi"], "positions_angstrom": [[1.506, 0.872, 5.5], [0.001, 3.478, 5.5], [-1.504, 6.084, 5.5], [-3.009, 8.691, 5.5], [4.515, 0.872, 5.5], [3.01, 3.478, 5.5], [1.506, 6.084, 5.5], [0.001, 8.691, 5.5], [7.525, 0.872, 5.5], [6.02, 3.478, 5.5], [4.515, 6.084, 5.5], [3.01, 8.691, 5.5], [10.534, 0.872, 5.5], [9.03, 3.478, 5.5], [7.525, 6.084, 5.5], [6.02, 8.691, 5.5], [0.001, 0.003, 5.51], [-1.504, 2.61, 5.51], [-3.009, 5.216, 5.51], [-4.514, 7.822, 5.51], [3.01, 0.003, 5.51], [1.506, 2.61, 5.51], [0.001, 5.216, 5.51], [-1.504, 7.822, 5.51], [6.02, 0.003, 5.51], [4.515, 2.61, 5.51], [3.01, 5.216, 5.51], [1.506, 7.822, 5.51], [9.03, 0.003, 5.51], [7.525, 2.61, 5.51], [6.02, 5.216, 5.51], [4.515, 7.822, 5.51], [0.0, 1.74, 7.093], [-1.504, 4.346, 7.093], [-3.009, 6.953, 7.093], [-4.514, 9.559, 7.093], [3.01, 1.74, 7.093], [1.505, 4.346, 7.093], [0.0, 6.953, 7.093], [-1.504, 9.559, 7.093], [6.02, 1.74, 7.093], [4.515, 4.346, 7.093], [3.01, 6.953, 7.093], [1.505, 9.559, 7.093], [9.029, 1.74, 7.093], [7.524, 4.346, 7.093], [6.02, 6.953, 7.093], [4.515, 9.559, 7.093], [0.0, 0.001, 8.689], [-1.505, 2.608, 8.689], [-3.01, 5.214, 8.689], [-4.514, 7.82, 8.689], [3.01, 0.001, 8.689], [1.505, 2.608, 8.689], [0.0, 5.214, 8.689], [-1.505, 7.82, 8.689], [6.019, 0.001, 8.689], [4.514, 2.608, 8.689], [3.01, 5.214, 8.689], [1.505, 7.82, 8.689], [9.029, 0.001, 8.689], [7.524, 2.608, 8.689], [6.019, 5.214, 8.689], [4.514, 7.82, 8.689], [0.001, 1.739, 9.286], [-1.504, 4.345, 9.286], [-3.008, 6.952, 9.286], [-4.513, 9.558, 9.286], [3.011, 1.739, 9.286], [1.506, 4.345, 9.286], [0.001, 6.952, 9.286], [-1.504, 9.558, 9.286], [6.02, 1.739, 9.286], [4.516, 4.345, 9.286], [3.011, 6.952, 9.286], [1.506, 9.558, 9.286], [9.03, 1.739, 9.286], [7.525, 4.345, 9.286], [6.02, 6.952, 9.286], [4.516, 9.558, 9.286], [0.0, 0.0, 10.894], [-1.505, 2.606, 10.894], [-3.01, 5.213, 10.894], [-4.514, 7.819, 10.894], [3.01, 0.0, 10.894], [1.505, 2.606, 10.894], [0.0, 5.213, 10.894], [-1.505, 7.819, 10.894], [6.019, 0.0, 10.894], [4.514, 2.606, 10.894], [3.01, 5.213, 10.894], [1.505, 7.819, 10.894], [9.029, 0.0, 10.894], [7.524, 2.606, 10.894], [6.019, 5.213, 10.894], [4.514, 7.819, 10.894], [-0.005, 1.74, 12.446], [-1.508, 4.342, 12.439], [-3.011, 6.95, 12.44], [-4.516, 9.559, 12.438], [3.008, 1.739, 12.441], [1.504, 4.343, 12.442], [0.002, 6.949, 12.436], [-1.504, 9.558, 12.44], [6.018, 1.738, 12.443], [4.514, 4.346, 12.438], [3.009, 6.952, 12.44], [1.503, 9.558, 12.444], [9.023, 1.74, 12.444], [7.52, 4.344, 12.442], [6.018, 6.952, 12.445], [4.511, 9.56, 12.439], [1.502, 0.87, 12.494], [-0.004, 3.475, 12.498], [-1.506, 6.081, 12.489], [-3.008, 8.69, 12.489], [4.514, 0.87, 12.493], [3.009, 3.477, 12.492], [1.506, 6.079, 12.496], [0.001, 8.687, 12.498], [7.52, 0.871, 12.503], [6.017, 3.477, 12.496], [4.514, 6.083, 12.493], [3.007, 8.69, 12.497], [10.529, 0.87, 12.497], [9.023, 3.476, 12.497], [7.522, 6.082, 12.498], [6.017, 8.69, 12.49], [-0.006, -0.006, 14.046], [-1.523, 2.604, 14.053], [-3.012, 5.211, 14.042], [-4.51, 7.833, 14.043], [3.011, -0.003, 14.034], [1.501, 2.604, 14.048], [-0.008, 5.213, 14.033], [-1.498, 7.818, 14.034], [6.013, -0.001, 14.052], [4.507, 2.614, 14.038], [3.015, 5.211, 14.045], [1.505, 7.814, 14.055], [9.026, 0.005, 14.047], [7.514, 2.618, 14.06], [6.011, 5.216, 14.049], [4.513, 7.834, 14.044], [1.499, 0.865, 15.681], [-0.021, 3.457, 15.69], [-1.509, 6.078, 15.642], [-2.994, 8.689, 15.644], [4.509, 0.871, 15.654], [2.994, 3.475, 15.661], [1.5, 6.077, 15.666], [0.016, 8.684, 15.706], [7.505, 0.885, 15.712], [6.003, 3.494, 15.685], [4.503, 6.093, 15.673], [2.994, 8.694, 15.669], [10.519, 0.872, 15.676], [9.002, 3.478, 15.68], [7.524, 6.094, 15.688], [6.033, 8.696, 15.657], [-0.006, -0.008, 16.297], [-1.539, 2.604, 16.316], [-3.02, 5.227, 16.293], [-4.483, 7.84, 16.294], [3.008, -0.004, 16.272], [1.489, 2.591, 16.318], [-0.027, 5.203, 16.269], [-1.479, 7.806, 16.274], [6.009, 0.002, 16.323], [4.495, 2.612, 16.274], [3.018, 5.224, 16.301], [1.504, 7.796, 16.324], [9.009, 0.013, 16.306], [7.494, 2.621, 16.331], [6.006, 5.237, 16.319], [4.504, 7.856, 16.268], [1.503, 0.827, 17.788], [-0.038, 3.485, 17.798], [-1.502, 6.086, 17.752], [-2.91, 8.698, 17.757], [4.478, 0.896, 17.758], [3.021, 3.483, 17.796], [1.456, 5.958, 17.779], [0.011, 8.682, 17.831], [7.492, 0.869, 17.815], [5.919, 3.508, 17.807], [4.537, 6.168, 17.801], [3.032, 8.725, 17.788], [10.533, 0.816, 17.801], [8.988, 3.525, 17.809], [7.514, 6.132, 17.792], [6.018, 8.64, 17.797], [-0.672, 10.716, 20.356], [1.608, 2.6, 20.142], [2.08, 7.352, 20.1], [9.922, 2.166, 20.213], [7.381, 4.191, 20.16], [7.778, 8.821, 20.173], [-1.473, 6.246, 20.571], [0.012, 8.357, 22.133], [-3.347, 11.039, 22.243], [4.227, 4.58, 20.187], [4.592, 9.417, 20.238], [7.393, 1.757, 22.065], [7.909, 6.464, 22.148], [-0.407, 3.841, 22.149], [-2.398, 8.573, 24.429], [0.181, 1.126, 24.429], [1.041, 5.594, 24.429], [1.901, 10.063, 24.429], [4.481, 2.616, 24.429], [5.341, 7.084, 24.429], [8.78, 4.105, 24.429], [-0.679, 10.559, 26.042], [1.901, 3.112, 26.042], [2.761, 7.58, 26.042], [9.64, 1.623, 26.042], [6.2, 4.602, 26.042], [7.06, 9.07, 26.042], [-1.538, 6.091, 26.042], [0.181, 8.077, 28.44], [-3.258, 11.056, 28.44], [3.621, 5.098, 28.44], [4.481, 9.566, 28.44], [7.06, 2.119, 28.44], [7.92, 6.587, 28.44], [-0.679, 3.609, 28.44], [-2.398, 8.573, 30.053], [0.181, 1.126, 30.053], [1.041, 5.594, 30.053], [1.901, 10.063, 30.053], [4.481, 2.616, 30.053], [5.341, 7.084, 30.053], [8.78, 4.105, 30.053]]}, "work_of_adhesion_is_capped": "The calculated work to part is larger than the metal's own work of cohesion, so the work of adhesion is the latter. The work to part is the interface's, and a margin of under about 0.1 J/m² doesn't settle which would break first.", "notes_on_the_results": {"warnings": ["The first layer's atoms have moved sideways against one another by 0.7 Å in rms, so that layer has turned or rearranged under the rest of the film, and the results are for that structure. In PET-MAD this placing takes 1.31 J/m² to part, against a median of 1.49 for all 16."]}, "run_times": ["search of a film's placings with PET-MAD (234 atoms): 231 s on 16 vCPUs (Intel Xeon).", "r²SCAN+rVV10 relaxation of a slab, 2 runs (234 atoms): 533 to 3,071 s each on 60 vCPUs (AMD EPYC).", "r²SCAN+rVV10 relaxation of a slab, 4 runs (42 to 192 atoms): 60 to 1,193 s each on 16 vCPUs (AMD EPYC, Intel Xeon)."]}